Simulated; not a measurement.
{"formula": "AgFeMo2O8", "space_group": "C2/c", "property": "band gap", "method": {"name": "HSE06, without phonons or spin–orbit coupling", "program": "dft", "known_error": "In our tests on 44 magnetic insulators of 3d metals, HSE06 missed the measured gap, mostly an edge of absorption, by 0.7 eV on average, and was usually too wide."}, "notes": ["Whether the gap is direct is judged in the zone of the magnetic cell, which is 4 times as large as the crystal's primitive cell and folds its bands.", "Excitations within a partly filled d shell can absorb light far below this gap.", "The remaining notes are on the crystal's structure and ground state.", "r²SCAN+U can choose the wrong magnetic order, or give one to a crystal that really has none."], "structure": {"cell": {"a": 9.909, "b": 5.229, "c": 13.75, "beta": 90.06}, "sites": [["Ag", "4e", 0, 0.0773, 0.25], ["Fe", "4a", 0, 0, 0], ["Mo", "8f", 0.1757, 0.4627, 0.8825], ["O", "8f", 0.0723, 0.1779, 0.8807], ["O", "8f", 0.1034, 0.3168, 0.4642], ["O", "8f", 0.156, 0.1125, 0.0792], ["O", "8f", 0.1745, 0.3938, 0.2693]], "relaxed_in": "r²SCAN+U (U = 2.5 eV on Fe and 2.7 eV on Mo)", "starting_structure": "a guess, made by putting other elements into another crystal's structure, and relaxing or resizing it with learned potentials"}, "values": {"band_gap_eV": 2.9, "gap_type": "direct", "least_direct_gap_eV": 2.9, "sizes_of_the_largest_moments_within_atomic_spheres_μB": {"Fe": 4.05}}, "ground_state": {"method": "r²SCAN+U", "program": "dft", "energy_above_hull_meV_per_atom": 8, "band_gap_eV": 1.84, "magnetic_order": "antiferromagnetic"}, "notes_on_the_results": {"notes": ["The remaining notes are on the crystal's structure and ground state.", "The crystal lies 8 meV per atom above another structure of this formula, one from the Materials Project in space group P2/c."]}, "run_times": {"this_property": ["HSE06 single point with band energies (96 atoms, 3 k-points, bands at 1 k-point, spin-polarised): 1.8 min on 32 vCPUs (AMD EPYC)."]}}